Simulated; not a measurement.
{"formula": "CuZn2WO6", "space_group": "P1", "property": "infrared spectrum", "method": {"name": "r²SCAN, from the harmonic vibrations at Γ and the Born charges, with those charges from Berry phases, and with the electronic permittivity in HSE06", "program": "dft", "known_error": "In our tests of r²SCAN on 200 measured infrared and Raman lines of 41 crystals, half of the frequencies were within 1.6% and nine in ten within 7%, soft ones worst, but no intensity was compared with a measurement; none of those tests was on a magnet."}, "notes": ["In our tests HSE06's electronic permittivity was 5% below the measured one in MnO, and 7 to 25% below PBEsol+U's in four oxides.", "By symmetry, the optical modes are 27A, seen in both Raman and infrared spectra.", "Only a few kinds of bond are examined in naming a mode's motion, so it may also stretch others.", "The lines are at their harmonic, transverse frequencies. Stability away from Γ wasn't calculated. Intensities are areas, averaged over directions and for a mole of the formula as it's written. A relative one has the largest as 100. Only the main shares of the kinetic energy are given.", "The values leave out spin–orbit coupling.", "The remaining notes are on the crystal's structure and ground state.", "r²SCAN can choose the wrong magnetic order, or give one to a crystal that really has none."], "caution": "Some of these results are doubtful; see the notes after them.", "structure": {"cell": {"a": 4.906, "b": 5.33, "c": 5.353, "alpha": 64.22, "beta": 63.94, "gamma": 89.94}, "sites": [["Cu", "1a", 0, 0, 0], ["Zn", "1a", 0.1927, 0.6836, 0.5421], ["Zn", "1a", 0.7523, 0.1419, 0.5541], ["W", "1a", 0.488, 0.4961, 0.0067], ["O", "1a", 0.145, 0.2356, 0.1328], ["O", "1a", 0.2398, 0.7394, 0.1435], ["O", "1a", 0.4968, 0.3368, 0.3832], ["O", "1a", 0.5476, 0.7462, 0.5903], ["O", "1a", 0.799, 0.3053, 0.8245], ["O", "1a", 0.8809, 0.8141, 0.8162]], "relaxed_in": "r²SCAN", "starting_structure": "a calculated one from the Materials Project"}, "values": {"infrared_active_lines": 27, "strongest_line_cm-1": 510, "its_intensity_km_per_mol": 1000, "total_intensity_km_per_mol": 10078, "highest_polar_longitudinal_frequency_cm-1": 867, "lines": [{"frequency_cm-1": 68, "symmetry": "A", "relative_intensity": 11, "raman_active": true, "kinetic_energy": "Zn 78%"}, {"frequency_cm-1": 90, "symmetry": "A", "relative_intensity": 30, "raman_active": true, "kinetic_energy": "Zn 56%, O 34%"}, {"frequency_cm-1": 123, "symmetry": "A", "relative_intensity": 21, "raman_active": true, "kinetic_energy": "Cu 48%, O 29%, Zn 19%"}, {"frequency_cm-1": 130, "symmetry": "A", "relative_intensity": 29, "raman_active": true, "kinetic_energy": "O 43%, Cu 25%, Zn 25%"}, {"frequency_cm-1": 158, "symmetry": "A", "relative_intensity": 10, "raman_active": true, "kinetic_energy": "Zn 64%"}, {"frequency_cm-1": 166, "symmetry": "A", "relative_intensity": 6, "raman_active": true, "kinetic_energy": "Zn 39%, O 34%, W 18%"}, {"frequency_cm-1": 189, "symmetry": "A", "relative_intensity": 7, "raman_active": true, "kinetic_energy": "Zn 55%, O 18%"}, {"frequency_cm-1": 204, "symmetry": "A", "relative_intensity": 37, "raman_active": true, "kinetic_energy": "O 54%, Zn 29%"}, {"frequency_cm-1": 232, "symmetry": "A", "relative_intensity": 14, "raman_active": true, "kinetic_energy": "Zn 52%, O 37%"}, {"frequency_cm-1": 250, "symmetry": "A", "relative_intensity": 49, "raman_active": true, "kinetic_energy": "O 69%, W 15%"}, {"frequency_cm-1": 259, "symmetry": "A", "relative_intensity": 23, "raman_active": true, "kinetic_energy": "Cu 58%, W 23%"}, {"frequency_cm-1": 271, "symmetry": "A", "relative_intensity": 22, "raman_active": true, "kinetic_energy": "O 38%, Cu 32%, W 19%"}, {"frequency_cm-1": 288, "symmetry": "A", "relative_intensity": 9, "raman_active": true, "kinetic_energy": "O 71%, Cu 16%"}, {"frequency_cm-1": 324, "symmetry": "A", "relative_intensity": 29, "raman_active": true, "kinetic_energy": "O 86%"}, {"frequency_cm-1": 349, "symmetry": "A", "relative_intensity": 36, "raman_active": true, "kinetic_energy": "O 64%, Zn 20%"}, {"frequency_cm-1": 376, "symmetry": "A", "relative_intensity": 61, "raman_active": true, "kinetic_energy": "O 85%"}, {"frequency_cm-1": 400, "symmetry": "A", "relative_intensity": 44, "raman_active": true, "kinetic_energy": "O 94%"}, {"frequency_cm-1": 447, "symmetry": "A", "relative_intensity": 50, "raman_active": true, "kinetic_energy": "O 87%"}, {"frequency_cm-1": 458, "symmetry": "A", "relative_intensity": 32, "raman_active": true, "kinetic_energy": "O 95%"}, {"frequency_cm-1": 479, "symmetry": "A", "relative_intensity": 91, "raman_active": true, "kinetic_energy": "O 95%"}, {"frequency_cm-1": 510, "symmetry": "A", "relative_intensity": 100, "raman_active": true, "kinetic_energy": "O 92%"}, {"frequency_cm-1": 570, "symmetry": "A", "relative_intensity": 11, "raman_active": true, "kinetic_energy": "O 94%"}, {"frequency_cm-1": 598, "symmetry": "A", "relative_intensity": 49, "raman_active": true, "kinetic_energy": "O 98%", "motion": "stretches W–O"}, {"frequency_cm-1": 616, "symmetry": "A", "relative_intensity": 64, "raman_active": true, "kinetic_energy": "O 97%", "motion": "stretches W–O"}, {"frequency_cm-1": 654, "symmetry": "A", "relative_intensity": 60, "raman_active": true, "kinetic_energy": "O 96%", "motion": "stretches W–O and Cu–O"}, {"frequency_cm-1": 719, "symmetry": "A", "relative_intensity": 95, "raman_active": true, "kinetic_energy": "O 96%", "motion": "stretches W–O"}, {"frequency_cm-1": 843, "symmetry": "A", "relative_intensity": 18, "raman_active": true, "kinetic_energy": "O 99%", "motion": "stretches W–O"}]}, "ground_state": {"method": "r²SCAN", "program": "dft", "energy_above_hull_meV_per_atom": 84, "magnetic_order": "antiferromagnetic"}, "notes_on_the_results": {"notes": ["The second strongest line, at 719 cm⁻¹, is 95% as strong as the strongest, so a small error could make them change places.", "The Born charges, as means over directions and each element's atoms, are 2.19 for Cu, 2.39 for Zn, 7.70 for W and −2.44 for O. A line's dipole needn't follow from the mean Born charges, since their principal values run from 1.41 to 2.70 for Cu, from 1.71 to 2.83 for Zn and from −4.52 to −1.15 for O.", "The remaining notes are on the crystal's structure and ground state.", "Without a U, the gap in r²SCAN of a compound with moments on an open d shell can be several times too narrow."]}, "run_times": {"this_property": ["r²SCAN finite-difference Γ-point phonons with their ground state (20 atoms, 75 k-points, spin-polarised): 21 min on 16 vCPUs (Intel Xeon).", "r²SCAN single point with Berry-phase polarisation, 61 runs (20 atoms, 144 k-points, spin-polarised): 20 to 84 s each on 16 vCPUs, summing to 50 min.", "HSE06 single point (20 atoms, 24 k-points, spin-polarised): 64 s on 16 vCPUs (Intel Xeon).", "HSE06 DFPT permittivity and Born charges with their ground state (20 atoms, 24 k-points, further k-points of its own for the field's response, spin-polarised): 11 min on 32 vCPUs (Intel Xeon).", "Together these used 25 vCPU-hours."]}}